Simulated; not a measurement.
{"formula": "Cs4Sc3NpSe8", "space_group": "R-3m", "property": "magnetic ordering temperature, exchange couplings and magnons", "method": {"name": "r²SCAN+rVV10 fit to collinear orders' energies, with a classical Monte Carlo", "program": "The DFT code and UppASD 6.0.2", "known_error": "Our tests had too few crystals with such spins to give its error."}, "notes": ["These values belong to the calculated collinear order, which may well not be the real one, and another order would have others.", "The couplings are from the energies of collinear orders, with the relaxed crystal held. 6 runs were made, in cells of up to 32 atoms. The k-meshes have 18 to 25 points.", "The Curie–Weiss temperature is much rougher than an ordering temperature, and can have the wrong sign where couplings compete.", "With the same couplings, quantum spins S would have mean-field and Curie–Weiss temperatures (S + 1)/S times as large as these classical ones.", "The remaining notes are on the crystal's structure and ground state.", "A partly filled 5f shell has several states in r²SCAN, and a calculation can end in one that is up to 0.1 eV per atom above the lowest, with another gap and another ranking of the magnetic orders.", "The ground state's moments on neptunium are the spins alone, without the orbital moments that spin–orbit coupling brings. The real moments on neptunium, and their order, may be quite different, or they may vanish.", "r²SCAN puts the filled 5f levels of neptunium too high and the empty ones too low, so the real gap may be much wider than r²SCAN's.", "The ground state's two gaps alone don't show whether spin–orbit coupling has inverted the bands.", "r²SCAN+rVV10 can choose the wrong magnetic order, or give one to a crystal that really has none."], "caution": "Some of these results are doubtful; see the notes after them.", "structure": {"cell": {"a": 8.196, "c": 24.79}, "sites": [["Cs", "3a", 0, 0, 0], ["Cs", "9e", 0.5, 0, 0], ["Sc", "9d", 0.5, 0, 0.5], ["Np", "3b", 0, 0, 0.5], ["Se", "6c", 0, 0, 0.2256], ["Se", "18h", 0.1585, 0.8415, 0.106]], "relaxed_in": "r²SCAN+rVV10", "starting_structure": "a calculated one from the Alexandria database"}, "values": {"curie_temperature_K": null}, "ground_state": {"method": "r²SCAN+rVV10", "program": "dft", "energy_above_hull_meV_per_atom": 18, "magnetic_order": "ferromagnetic", "kind_of_order_is_decided_in_this_method": false}, "notes_on_the_results": {"notes": ["The fit is too poor for any of the figures below to be given as a value. Such a misfit comes from couplings of more than two spins, from orbitals that are filled differently in different orders, or from longer couplings than could be fitted.", "They are fitted to E = −Σ J e·e over pairs of unit vectors, so a positive J favours parallel spins. There are 2 couplings, out to 9.5 Å, which take in those of longer bonds. The fit misses the energies by 66 meV per spin, where those energies span 430 meV per spin. The spins are Np 4.0 μB, by the orders' net moments. Spin–orbit coupling is left out, and the functional describes the f moments of Np badly, so what follows may be far from the truth.", "The chief couplings in meV, each with the first atom's number of such neighbours: Np–Np −48.9 (6 at 8.20 Å), +64.3 (6 at 9.52 Å).", "All of one atom's couplings add up to: Np +92.8 meV.", "Cooled in UppASD, the model ends in a spiral or canted state, 69 meV per spin below this order. That gain is 59.8% of the cooled state's energy. In that state the Np–Np pairs at 8.20 Å that are parallel in this order have a mean cosine of −0.19, and the Np–Np pairs at 9.52 Å that are parallel in this order have a mean cosine of +0.45. The gain is under twice what the fit misses its own energies by, so it doesn't show which state is really lower.", "In a classical Monte Carlo (UppASD) the cooled state orders at 494 K, against 890 K in mean field. That state isn't the collinear order that was calculated. Many other orders have almost the same energy, and the order in which the simulated sample began may only be frozen in, so the Monte Carlo's figure is an upper bound. The Curie–Weiss temperature is +359 K for these classical spins.", "The remaining notes are on the crystal's structure and ground state.", "The magnetic order is undecided, since the lowest states are too close to rank with confidence."]}, "run_times": {"this_property": ["r²SCAN+rVV10 single point, 6 runs (32 atoms, spin-polarised): from 89 s to 5.3 min (both of those: 25 k-points) on 16 vCPUs (Intel Xeon), summing to 23 min.", "UppASD, classical Heisenberg Monte Carlo temperature scan with the model's ground state (1 spin and 6 couplings per cell, supercells of some thousands of spins): 87 s on 16 vCPUs (AMD EPYC).", "Together these used 6.4 vCPU-hours."]}}